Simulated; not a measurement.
{"formula": "Bi2Se3", "space_group": "R-3m", "property": "a dopant's or impurity's charge states, levels and formation energy", "of": {"defect": "Si on Se's site", "site": ["Se", "6c", 0, 0, 0.2143]}, "series": ["Guests on Se's site in Bi2Se3 (R-3m)", "Si on Se's site in different crystals"], "results": {"r²SCAN+rVV10": {"method": {"name": "r²SCAN+rVV10 supercell at one k-point, searched from several starting structures in PBEsol, corrected for its size, and set against HSE06's band edges, with the energies of the states that are stable or nearly so from a larger supercell of 95 atoms at four k-points", "program": "VASP 6.6.1 for the supercells and the alignment of the band edges, and our DFT code for the host's permittivities, gap in HSE06 and competing phases, with our own scripts for the search, the relaxations and the size correction", "known_error": "As it's run here, against 16 measured levels of s and p elements on a site (12 in Si or Ge), this method was 0.09 eV off on average, or 7% of the gap (34% at worst), where guessing mid-gap is 31% off. That passed our mark. It gave no value for 2 more. For impurities of all sorts it missed our pass mark in Ge, since it lacked over a fifth of the levels and it often mistook the change from one guest to another: 29 levels were 24% of the gap off on average, and mostly too high. The tests of the method as it's run here weren't blind: the calculation, and our rules for which values count, were refined after results on those cases had been seen, though nothing was fitted to them. Formation energies were checked only for 8 interstitial 3d metals in Si, and were 0.43 eV (16%) from measured ones on average, and mostly too low.", "formation_energies": "They are VASP's, all lowered by 0.07 eV, which is our DFT code's difference from it on single points at a charge of +4, each with its own elements. That is because VASP's PAW files here are lighter."}, "values": {"host_band_gap_in_HSE06_eV": 0.81, "stable_charges": [4, 0, -2], "further_charges_may_be_stable": true, "transition_levels": [{"charges": "+4/0", "above_valence_band_eV": 0.48, "below_conduction_band_eV": 0.33}, {"charges": "0/-2", "above_valence_band_eV": 0.76, "below_conduction_band_eV": 0.05}], "formation_energy_with_fermi_level_at_valence_band_top_eV": {"+4": 0.08, "+3": 0.8, "+2": 1.15, "0": 2.01, "-1": 2.8, "-2": 3.52}, "formation_energy_with_fermi_level_in_mid_gap_eV": null, "growth_for_these_energies": {"favours_the_defect": "most", "chemical_potentials_from_elements_at_0_K_eV": {"Si": -0.19, "Se": -0.73}, "in_equilibrium_with": ["elemental Bi", "solid BiSiSe₃ (structure by analogy)"]}}, "bader_charges": {"method": "Bader's partition of r²SCAN+rVV10's density in our DFT code, on VASP's structures and spins, in units of e. They are usually much smaller than formal charges.", "by_the_cell's_charge": {"+4": {"guest": 1.14, "atom_that_it_replaces": -0.66, "nearest_neighbours": [{"element": "Se", "count": 3, "mean_charge": -0.8, "in_the_perfect_crystal": -0.66}]}, "0": {"guest": 0.2, "atom_that_it_replaces": -0.66, "nearest_neighbours": [{"element": "Bi", "count": 3, "mean_charge": 0.82, "in_the_perfect_crystal": 1.11}, {"element": "Se", "count": 1, "mean_charge": -0.81, "in_the_perfect_crystal": -0.66}]}, "−2": {"guest": -0.16, "atom_that_it_replaces": -0.66, "nearest_neighbours": [{"element": "Bi", "count": 3, "mean_charge": 0.69, "in_the_perfect_crystal": 1.11}, {"element": "Se", "count": 1, "mean_charge": -0.69, "in_the_perfect_crystal": -0.66}]}}}, "second_code": {"method": "Our DFT code repeated the stable states in r²SCAN+rVV10 as single points on VASP's structures and spins, with its own PAW files and its own energies of the elements. It then searched each for a lower electronic state, with the spin free and the atoms held. The structures, the band edges, any change in a larger supercell and any hydrogen-like estimate are taken from the first calculation, so those aren't checked.", "levels_above_valence_band": {"(+4/0)": {"VASP_eV": 0.48, "dft_eV": 0.49, "difference_as_percent_of_the_gap": 0.6}, "(0/−2)": {"VASP_eV": 0.76, "dft_eV": 0.77, "difference_as_percent_of_the_gap": 1.9}}, "search_by_charge": {"+4": "It found no state more than 0.05 eV lower.", "0": "It found no state more than 0.05 eV lower.", "−2": "It found no state more than 0.05 eV lower."}}, "g0w0": {"method": "Our DFT code ran G₀W₀ from r²SCAN, without spin–orbit coupling, on the host's own cell, with a k-mesh of 7×7×3, and on the defect's closed shells, with the supercell's 50 sites and one k-point. A closed shell's quasiparticle gives the level with the atoms held, and our own code corrects that for the cell's size, taking its charge as a point. VASP's energy of the relaxation that follows is added where an electron leaves, and subtracted where one arrives. A level that takes several electrons at once is the mean of its steps. These levels weren't converged in the cell's size or checked against measurements, and a d or f level can depend strongly on the functional from which G₀W₀ starts.", "host's_gap_eV": 0.81, "levels": {"(0/−2)": {"r²SCAN+rVV10's_level_as_percent_of_HSE06's_gap": 94, "G₀W₀'s_level_above_its_valence_band_eV": 0.73, "as_percent_of_its_gap": 91, "steps": [{"from_charge": 0, "to_charge": -1, "G₀W₀'s_level_with_the_atoms_held_eV": 1.18, "r²SCAN+rVV10's_relaxation_energy_eV": 0.35, "change_in_a_larger_supercell_eV": -0.02}, {"from_charge": -2, "to_charge": -1, "G₀W₀'s_level_with_the_atoms_held_eV": 0.44, "r²SCAN+rVV10's_relaxation_energy_eV": 0.17, "change_in_a_larger_supercell_eV": 0.05}]}}}}, "HSE06": {"method": {"name": "HSE06 supercell at one k-point, with the atoms relaxed from where r²SCAN+rVV10 left them after a search in PBEsol, and corrected for its size, with r²SCAN+rVV10's changes of energy in a larger supercell of 95 atoms at four k-points", "program": "Our DFT code, after the semilocal runs in VASP 6.6.1, with our own scripts for the search, the relaxations and the size correction", "known_error": "As it's run here, against 18 measured levels of s and p elements on a site (13 in Si or Ge), this method was 0.08 eV off on average, or 9% of the gap (36% at worst), and mostly too high, where guessing mid-gap is 32% off. That passed our mark. For impurities of all sorts it missed our pass mark in Ge, since it lacked over a fifth of the levels and it often mistook the change from one guest to another: 30 levels were 24% of the gap off on average, and mostly too high. The tests of the method as it's run here weren't blind: the calculation, and our rules for which values count, were refined after results on those cases had been seen, though nothing was fitted to them."}, "values": {"host_band_gap_eV": 0.84, "stable_charges": [4, 0], "further_charges_may_be_stable": true, "transition_levels": [{"charges": "+4/0", "above_valence_band_eV": 0.61, "below_conduction_band_eV": 0.23}]}}, "DD-RSH-CAM": {"method": {"name": "DD-RSH-CAM supercell at one k-point, with the atoms relaxed from where r²SCAN+rVV10 left them after a search in PBEsol, and corrected for its size, with r²SCAN+rVV10's changes of energy in a larger supercell of 95 atoms at four k-points", "program": "Our DFT code, after the semilocal runs in VASP 6.6.1, with our own scripts for the search, the relaxations and the size correction", "known_error": "As it's run here, against 16 measured levels of s and p elements on a site (13 in Si or Ge), this method was 0.10 eV off on average, or 10% of the gap (42% at worst), and mostly too high, where guessing mid-gap is 31% off. That passed our mark. It gave no value for 2 more. For impurities of all sorts it missed our pass mark in Ge, since it lacked over a fifth of the levels and it often mistook the change from one guest to another: 30 levels were 23% of the gap off on average, and mostly too high. The tests of the method as it's run here weren't blind: the calculation, and our rules for which values count, were refined after results on those cases had been seen, though nothing was fitted to them."}, "values": {"host_band_gap_eV": 0.75, "stable_charges": [4, 0], "further_charges_may_be_stable": true, "transition_levels": [{"charges": "+4/0", "above_valence_band_eV": 0.51, "below_conduction_band_eV": 0.23}]}}}, "agreement": "The functionals r²SCAN+rVV10, HSE06 and DD-RSH-CAM agree that this defect can turn positive (a donor level), but not on whether it can also turn negative (an acceptor level): in r²SCAN+rVV10 it is stable at a charge of +4, 0 and −2; in HSE06 and DD-RSH-CAM at +4 and 0. A level counts here however deep it is, and needn't dope the crystal. Further charges may be stable in each. The one level that can be compared is (+4/0): r²SCAN+rVV10, HSE06 and DD-RSH-CAM put it 59%, 73% and 68% of the way up their gaps, and differ by 14% of the gap. These results aren't independent: the hybrids start from r²SCAN+rVV10's structures and spins, or from each other's, and try no other charge, and r²SCAN+rVV10 takes HSE06's band edges.", "explaining_quantities": {"about": "These are for the first supercell, and the charges that came out stable, except those whose energy is only an estimate. Each functional relaxes from the last one's structure, and stops once it's predicted to gain under 8 meV more (16 in r²SCAN, after its first step), so distances may be a few hundredths of an Å off its own minimum, or still the last one's. One k-point can split bonds that should be equal, by as much as 6% for a soft centre in a narrow gap, and so a splitting of that size doesn't show a real distortion. A guest's move off its site may be false too. Orbitals are Kohn–Sham ones at the supercell's one k-point, which misses the band edges, and count from that functional's own valence-band top with no correction for the cell's charge, so they aren't transition levels. The nearest atoms needn't all be bonded.", "host_band_edges_on_r²SCAN+rVV10's_structure_with_the_mean_potentials_aligned": {"r²SCAN+rVV10": {"valence_band_top_eV": 0.0, "conduction_band_bottom_eV": 0.59}, "HSE06": {"valence_band_top_eV": -0.17, "conduction_band_bottom_eV": 0.64}}, "host_static_permittivity_in_r²SCAN_principal_values": [14.5, 81.7, 81.7], "r²SCAN+rVV10": {"moments_and_shares": "within VASP's atomic spheres", "nearest_atoms_of_the_replaced_atom_Å": {"Bi": [2.84, 2.85, 2.86]}, "by_charge": {"+4": {"nearest_atoms_Å": {"Se": [2.35, 2.36, 2.41]}, "guest_off_its_site_Å": 2.21, "largest_move_of_a_host_atom_Å": 0.29, "the_cell's_moment_μB": 0, "highest_filled_orbital": {"eV": -0.3, "percent_on_the_guest": 0}, "lowest_empty_orbital": {"eV": 0.93, "percent_on_the_guest": 5}}, "0": {"nearest_atoms_Å": {"Se": [2.38], "Bi": [2.77, 2.83, 2.89]}, "guest_off_its_site_Å": 0.45, "largest_move_of_a_host_atom_Å": 0.89, "the_cell's_moment_μB": 0, "highest_filled_orbital": {"eV": -0.16, "percent_on_the_guest": 9}, "lowest_empty_orbital": {"eV": 0.93, "percent_on_the_guest": 6}}, "-2": {"nearest_atoms_Å": {"Bi": [2.77, 2.78, 2.81], "Se": [3.35, 3.4, 3.43]}, "guest_off_its_site_Å": 0.38, "largest_move_of_a_host_atom_Å": 0.3, "the_cell's_moment_μB": 0, "highest_filled_orbital": {"eV": 0.32, "percent_on_the_guest": 17}, "lowest_empty_orbital": {"eV": 1.14, "percent_on_the_guest": 1}}}}, "HSE06": {"moments_and_shares": "Hirshfeld's and Voronoi's, in our DFT code", "nearest_atoms_of_the_replaced_atom_Å": {"Bi": [2.84, 2.84, 2.85]}, "by_charge": {"+4": {"nearest_atoms_Å": {"Se": [2.35, 2.35, 2.39]}, "guest_off_its_site_Å": 2.19, "largest_move_of_a_host_atom_Å": 0.31, "the_cell's_moment_μB": 0, "highest_filled_orbital": {"eV": -0.29, "percent_on_the_guest": 0}, "lowest_empty_orbital": {"eV": 1.37, "percent_on_the_guest": 5}}, "0": {"nearest_atoms_Å": {"Se": [2.36], "Bi": [2.76, 2.81, 2.87]}, "guest_off_its_site_Å": 0.44, "largest_move_of_a_host_atom_Å": 0.97, "the_cell's_moment_μB": 0, "highest_filled_orbital": {"eV": -0.12, "percent_on_the_guest": 15}, "lowest_empty_orbital": {"eV": 1.32, "percent_on_the_guest": 5}}}}, "DD-RSH-CAM": {"moments_and_shares": "Hirshfeld's and Voronoi's, in our DFT code", "nearest_atoms_of_the_replaced_atom_Å": {"Bi": [2.84, 2.84, 2.85]}, "by_charge": {"+4": {"nearest_atoms_Å": {"Se": [2.36, 2.36, 2.4]}, "guest_off_its_site_Å": 2.2, "largest_move_of_a_host_atom_Å": 0.3, "the_cell's_moment_μB": 0, "highest_filled_orbital": {"eV": -0.32, "percent_on_the_guest": 0}, "lowest_empty_orbital": {"eV": 1.21, "percent_on_the_guest": 6}}, "0": {"nearest_atoms_Å": {"Se": [2.38], "Bi": [2.77, 2.82, 2.88]}, "guest_off_its_site_Å": 0.44, "largest_move_of_a_host_atom_Å": 0.92, "the_cell's_moment_μB": 0, "highest_filled_orbital": {"eV": -0.15, "percent_on_the_guest": 16}, "lowest_empty_orbital": {"eV": 1.18, "percent_on_the_guest": 6}}}}}, "structure": {"host": {"relaxed_in": "r²SCAN+rVV10", "relaxed_by": "our DFT code", "cell": {"a": 4.145, "c": 29.28}, "sites": [["Bi", "6c", 0, 0, 0.3994], ["Se", "3a", 0, 0, 0], ["Se", "6c", 0, 0, 0.2143]], "starting_structure": "a measured one from the Crystallography Open Database"}, "defect_in_r²SCAN+rVV10": {"supercell_vectors_Å": [[-10.362, 3.589, 0.0], [-4.145, -4.786, -9.76], [-6.217, -5.982, 9.76]], "the_16_nearest_atoms_from_the_guest_by_charge_Å": {"+4": [["Se", -0.21, 0.1, -2.34], ["Se", -2.11, -0.96, 0.47], ["Se", -0.26, 2.34, 0.5], ["Bi", 1.87, 1.32, 2.22], ["Bi", -0.28, -2.4, 2.25], ["Bi", -2.36, 1.37, 2.26], ["Se", -0.27, 0.08, 4.08], ["Bi", 1.95, 1.31, -3.77], ["Se", 3.89, 0.08, -2.2], ["Se", 1.81, -3.51, -2.2], ["Se", 3.86, 2.42, 0.54], ["Bi", -0.23, -2.49, -3.86], ["Se", 1.84, 3.69, -2.22], ["Se", -0.29, -4.67, 0.55], ["Bi", -2.5, 1.34, -3.81], ["Se", -2.3, -3.52, -2.24]], "0": [["Se", 1.25, 0.76, -1.88], ["Bi", 1.85, -1.24, 1.64], ["Bi", -0.18, 2.27, 1.68], ["Bi", -2.18, -1.22, 1.44], ["Se", -0.3, -2.62, -2.44], ["Se", -2.41, 1.1, -2.46], ["Se", 3.99, -0.14, 0.31], ["Se", 1.92, 3.54, 0.31], ["Se", 1.85, -3.76, 0.33], ["Se", -2.34, 3.48, 0.31], ["Se", 1.85, 1.09, 3.81], ["Se", -4.4, -0.1, 0.27], ["Bi", 1.75, -1.39, -3.84], ["Se", -2.31, -3.79, 0.3], ["Bi", -0.3, 2.25, -3.88], ["Se", -2.26, 1.05, 3.78]], "-2": [["Bi", -1.91, -1.08, 1.69], ["Bi", 1.92, -1.08, 1.7], ["Bi", 0.0, 2.25, 1.68], ["Se", 0.01, -2.35, -2.39], ["Se", -2.08, 1.21, -2.4], ["Se", 2.13, 1.23, -2.39], ["Se", -2.04, -3.62, 0.36], ["Se", -4.17, 0.04, 0.34], ["Se", 2.07, -3.62, 0.36], ["Se", 4.17, 0.04, 0.33], ["Se", -2.11, 3.6, 0.33], ["Se", 2.12, 3.61, 0.33], ["Se", 0.04, -2.38, 3.86], ["Se", -2.06, 1.24, 3.85], ["Se", 2.11, 1.24, 3.86], ["Bi", 2.1, -1.17, -3.93]]}}}, "notes": {"on all the methods": ["Charges from +4 to −2 were calculated, in a supercell of 50 atoms whose images lie 11.0 Å apart. There, at one mean-value k-point, away from Γ, VASP relaxed 147 defect structures with PBEsol, and then, with r²SCAN+rVV10, the best at each charge that the defect held. A relaxation stops, often at its first step in the second functional, once it is predicted to gain under 4 meV more in the first or 8 meV in the second (16 after its first step), and that gain is counted. One that runs out of steps may have up to 50 meV left. The size correction (after Kumagai and Oba) uses a static permittivity of 15 to 82 by axis. Of the structures in PBEsol, 68 began from random distortions on the reported site, at charges of +4, +3, +2, +1, 0, −1 and −2, and five of these came to no usable end. Where PBEsol left other forms near the best there, the lowest few were relaxed in r²SCAN+rVV10 too. Last, eleven in PBEsol began from the best structure of a nearby charge. That stage, with its finds carried to nearby charges, lowered the first supercell's own state by 0.34 eV at +2. Since the first supercell's size can decide between close structures, three more of them, at a charge of +4, were relaxed in r²SCAN+rVV10 in a larger one too. No clearly lower state came of that. Each of two sites of Se had its own search through the charges. The numbers here are for the site Se2, on which the defect costs least in r²SCAN+rVV10, to within 0.05 eV, at a charge of 0.", "The levels on the other site are only for information, and are from r²SCAN+rVV10's energies in the first supercell, counted from HSE06's valence-band top. On Se1 it costs 0.86 eV more in mid-gap, and has (+4/+2) at 0.26 eV; (+2/−2) at 0.50 eV.", "No charge more positive than +4 was calculated, though it may reach one, so a level may be missing, and the formation energy too high.", "At a charge of +4 it has moved so far that it is really an interstitial beside a vacancy.", "Only the nearest neighbours are listed, so longer bonds may be left out.", "An element's sites are numbered in the order in which the structure lists them.", "Every value leaves out spin–orbit coupling, which in r²SCAN+rVV10 narrows the host's gap by 0.55 eV (91%).", "The host was relaxed with its symmetry kept. On a coarser k-mesh that both codes took, VASP's gap with the supercell's PAW files differs from our DFT code's in HSE06 by +0.001 eV (+0.1%), and in DD-RSH-CAM by +0.022 eV (+3.0%).", "DD-RSH-CAM's share of exact exchange comes from the electronic permittivity in r²SCAN, and wasn't made self-consistent. Fitted to the screening in the random-phase approximation on r²SCAN's bands, its inverse range is 1.19 Å⁻¹.", "Spin–orbit coupling closes the host's gap in r²SCAN, or nearly does, and may invert its bands, so that gap's change may understate how far the edges move.", "The search can still miss a lower structure. In 91 settled defects of a random sample, twelve further random starting structures at each charge that they held lowered the least energy at some Fermi level by over 0.1 eV in 11, in r²SCAN's first supercell. The median of those falls was 0.4 eV (17% of the gap), and the largest 1.9 eV. Counting unstable charges too, 27 of 424 states fell by over 0.1 eV. This record's values include no such further random structures.", "At a charge of +2, the stage with random starts replaced the search's earlier state, for a gain of under 0.5 eV. That earlier state didn't go on to any larger supercell or hybrid, where it could be the lower. ", "To scale any error here, 0.1 eV is 12% of this crystal's gap in HSE06. The tests and other runs of ours that the methods' notes cite mostly used earlier builds of the programs."], "on r²SCAN+rVV10": ["Aligned by the mean electrostatic potential, HSE06's valence-band top lies 0.17 eV below r²SCAN+rVV10's, and its conduction-band bottom 0.05 eV above r²SCAN+rVV10's, whose gap is 0.59 eV with the supercell's settings. Unless it is said below, a deep level stays put while those edges move, so its depth changes by that edge's shift.", "With r²SCAN+rVV10, VASP also relaxed the states that are stable or nearly so in a larger supercell, of 95 atoms whose images lie 14.3 Å apart, and corrected them likewise. That changed their energies by +0.50 eV at +4, +0.33 eV at +3, +0.25 eV at +2, +0.42 eV at +1, +0.03 eV at 0, +0.01 eV at −1 and +0.06 eV at −2. In that cell they and the perfect crystal were last relaxed with four k-points in place of one, which by itself changed their energies by up to 0.12 eV, except that a state with a trapped or a widely spread carrier kept one, and takes that change from a state without it. The results include those changes, while the structures are the first cell's. Any other charge takes the change of the nearest one that was repeated. Counting from the valence-band top, the first cell alone gave (+4/0) at 0.60 eV; (0/−2) at 0.74 eV. A still larger cell might move (+4/0) and the formation energy by up to as much again, either way.", "The level (+4/0) takes more than one electron at once (negative U), and there the charge +3 lies 0.24 eV higher, +2 lies 0.10 eV higher and +1 lies 0.43 eV higher by a hydrogen-like estimate. The level (0/−2) takes more than one electron at once, but there the charge −1 lies 0.04 eV higher, so near that a negative U isn't shown.", "At a charge of −2, it has 3 Bi at 2.77 to 2.81 Å and 1 Se at 3.35 Å, where Se had 3 Bi at 2.85 Å, and lies 0.4 Å off the site. At a charge of 0, it has 1 Se at 2.38 Å and 3 Bi at 2.77 to 2.89 Å, where Se had 3 Bi at 2.85 Å, and lies 0.4 Å off the site, and one Se atom has moved 0.9 Å towards the defect's site. At a charge of +4, it has 3 Se at 2.35 to 2.41 Å, where Se had 3 Bi at 2.85 Å (of which 3 Bi are now 3.18 to 5.13 Å away), and lies 2.2 Å off the site.", "At a charge of +2 it or the atoms near it can rearrange, but the best such structure that was found misses being stable by 0.10 eV where it comes nearest: it has 2 Se at 2.33 to 2.37 Å and 2 Bi at 2.91 Å, where Se had 3 Bi at 2.85 Å (of which 1 Bi is now 4.25 Å away), and lies 1.3 Å off the site, and one Se atom has moved 0.8 Å towards the defect's site.", "That near the conduction-band bottom, and at so high a charge, (0/−2) may not lie in the gap at all, given the error of the correction for the cell's size.", "These numbers aren't settled, and are only for information. In mid-gap the formation energy came out at 1.70 eV.", "The chemical potentials rest on energies at 0 K in r²SCAN+rVV10, by our DFT code, of the elements, the host and any competing phases, each relaxed within its symmetry and searched for lower magnetic states in small cells. Those phases were picked from lists of known and predicted crystals by earlier calculations and learned potentials' estimates, so one may have been missed. Unmeasured cells that seem to be only the host with a little of the guest weren't counted.", "The potentials depend on a compound of which our lists have no measured structure. If it isn't really so stable, the defect would usually cost less."], "on HSE06": ["Our DFT code then relaxed the perfect cell and seven of the defect's structures in HSE06, on the same lattice but without dispersion forces. The perfect cell's atoms moved by up to 0.03 Å, which gained 0.04 eV, and the defect's structures were given the same moves beforehand. The valence-band top and the gap of 0.84 eV are HSE06's by our DFT code for the crystal's own cell, whose atoms were relaxed likewise, but on a k-mesh and with its symmetry kept. That widened the gap by 0.03 eV.", "At each structure's end our DFT code searched for a lower electronic state, with the net spin free. The atoms were held in that search, so it can miss a state that is lower only once they have moved. For the states that count it found none more than 0.03 eV lower.", "With r²SCAN+rVV10, VASP also relaxed the states that are stable or nearly so in a larger supercell, of 95 atoms whose images lie 14.3 Å apart, and corrected them likewise. That changed their energies by +0.50 eV at +4, +0.33 eV at +3, +0.25 eV at +2, +0.42 eV at +1, +0.03 eV at 0, +0.01 eV at −1 and +0.06 eV at −2. In that cell they and the perfect crystal were last relaxed with four k-points in place of one, which by itself changed their energies by up to 0.12 eV, except that a state with a trapped or a widely spread carrier kept one, and takes that change from a state without it. HSE06 wasn't run in that cell, and its energies at those charges are given the same changes. A still larger cell might move a level by up to as much again, either way. Any other charge takes the change of the nearest one that was repeated.", "As the Fermi level rises through the gap, the defect's charge goes from +4 to 0. (+4/0) lies 0.61 eV above the valence-band top and 0.23 eV below the conduction-band bottom. It takes more than one electron at once (negative U), and there the charge +3 lies 0.20 eV higher, +2 lies 0.11 eV higher and +1 lies 0.34 eV higher by a hydrogen-like estimate. No negative state was found to be stable in the gap (though the crossing (0/−2) lies only 0.01 eV inside the conduction band).", "Counting from the valence-band top, the study from r²SCAN+rVV10's energies, in HSE06's gap of 0.81 eV on r²SCAN's structure, has (+4/0) at 0.48 eV; (0/−2) at 0.76 eV.", "At a charge of 0, it has 1 Se at 2.36 Å and 3 Bi at 2.76 to 2.87 Å, where Se had 3 Bi at 2.84 Å, and lies 0.4 Å off the site, and one Se atom has moved 1.0 Å towards the defect's site. At a charge of +4, it has 3 Se at 2.35 to 2.39 Å, where Se had 3 Bi at 2.84 Å (of which 3 Bi are now 3.19 to 5.15 Å away), and lies 2.2 Å off the site.", "At a charge of −2 it can rearrange, but the best such structure that was found misses being stable by 0.03 eV where it comes nearest: it has 3 Bi at 2.76 to 2.79 Å, where Se had 3 Bi at 2.84 Å, and lies 0.4 Å off the site.", "The defect's own relaxation in HSE06 gained 0.04 eV at +4, 0.05 eV at +3, 0.06 eV at +2, 0.04 eV at +1, 0.04 eV at 0, 0.01 eV at −1 and 0.01 eV at −2."], "on DD-RSH-CAM": ["Our DFT code then relaxed the perfect cell and seven of the defect's structures in DD-RSH-CAM, on the same lattice but without dispersion forces. The perfect cell's atoms moved by up to 0.01 Å, which gained 0.01 eV, and the defect's structures were given the same moves beforehand. The valence-band top and the gap of 0.75 eV are DD-RSH-CAM's by our DFT code for the crystal's own cell, whose atoms were relaxed likewise, but on a k-mesh and with its symmetry kept. That widened the gap by 0.02 eV. DD-RSH-CAM's share of exact exchange falls from 100% at short range to 6% at long range, which is the inverse of the crystal's electronic permittivity, and is half way between at 0.4 Å.", "At each structure's end our DFT code searched for a lower electronic state, with the net spin free. The atoms were held in that search, so it can miss a state that is lower only once they have moved. For the states that count it found none more than 0.03 eV lower.", "With r²SCAN+rVV10, VASP also relaxed the states that are stable or nearly so in a larger supercell, of 95 atoms whose images lie 14.3 Å apart, and corrected them likewise. That changed their energies by +0.50 eV at +4, +0.33 eV at +3, +0.25 eV at +2, +0.42 eV at +1, +0.03 eV at 0, +0.01 eV at −1 and +0.06 eV at −2. In that cell they and the perfect crystal were last relaxed with four k-points in place of one, which by itself changed their energies by up to 0.12 eV, except that a state with a trapped or a widely spread carrier kept one, and takes that change from a state without it. DD-RSH-CAM wasn't run in that cell, and its energies at those charges are given the same changes. A still larger cell might move a level by up to as much again, either way. Any other charge takes the change of the nearest one that was repeated.", "As the Fermi level rises through the gap, the defect's charge goes from +4 to 0. (+4/0) lies 0.51 eV above the valence-band top and 0.23 eV below the conduction-band bottom. It takes more than one electron at once (negative U), and there the charge +3 lies 0.17 eV higher, +2 lies 0.11 eV higher and +1 lies 0.34 eV higher by a hydrogen-like estimate. No negative state was found to be stable in the gap (though −2 misses by only 0.01 eV).", "Counting from the valence-band top, the study from r²SCAN+rVV10's energies, in HSE06's gap of 0.8 eV, has (+4/0) at 0.48 eV; (0/−2) at 0.76 eV. That puts (+4/0) 0.33 eV and (0/−2) 0.05 eV below HSE06's conduction-band bottom.", "At a charge of 0, it has 1 Se at 2.38 Å and 3 Bi at 2.77 to 2.88 Å, where Se had 3 Bi at 2.85 Å, and lies 0.4 Å off the site, and one Se atom has moved 0.9 Å towards the defect's site. At a charge of +4, it has 3 Se at 2.36 to 2.40 Å, where Se had 3 Bi at 2.85 Å (of which 3 Bi are now 3.19 to 5.16 Å away), and lies 2.2 Å off the site.", "At a charge of −2 it can rearrange, but the best such structure that was found misses being stable by 0.01 eV where it comes nearest: it has 3 Bi at 2.77 to 2.80 Å, where Se had 3 Bi at 2.85 Å, and lies 0.4 Å off the site.", "The defect's own relaxation in DD-RSH-CAM gained 0.02 eV at +4, 0.03 eV at +3, 0.03 eV at +2, 0.02 eV at +1, 0.02 eV at 0, 0.01 eV at −1 and 0.01 eV at −2."]}, "run_times": ["HSE06 single point, with a search for lower states, in our DFT code (50 atoms): 181 s on 8 vCPUs (AMD EPYC).", "HSE06 relaxation, with a search for lower states, in our DFT code, 8 runs (50 atoms): 203 to 1,542 s each on 8 vCPUs (AMD EPYC, Intel Xeon).", "HSE06 band edges of the host in our DFT code (5 atoms): 5 s on 16 vCPUs (AMD EPYC).", "HSE06 relaxation of the host's own cell in our DFT code (5 atoms): 45 s on 8 vCPUs (Intel Xeon).", "HSE06 band edges of the host in our DFT code (5 atoms): 14 s on 8 vCPUs (AMD EPYC).", "DD-RSH-CAM single point, with a search for lower states, in our DFT code (50 atoms): 342 s on 8 vCPUs (AMD EPYC).", "DD-RSH-CAM relaxation, with a search for lower states, in our DFT code, 8 runs (50 atoms): 187 to 2,231 s each on 8 vCPUs (AMD EPYC, Intel Xeon).", "DD-RSH-CAM band edges of the host in our DFT code, 2 runs (5 atoms): 8 to 17 s each on 16 vCPUs (AMD EPYC, Intel Xeon).", "DD-RSH-CAM relaxation of the host's own cell in our DFT code (5 atoms): 32 s on 8 vCPUs (AMD EPYC).", "HSE06 single point of a reference in our DFT code, 2 runs (2 to 3 atoms): 7 to 17 s each on 8 vCPUs (AMD EPYC).", "r²SCAN+rVV10 single point, with a search for lower states, in our DFT code, 4 runs (50 atoms): 45 to 154 s each on 8 vCPUs (AMD EPYC, Intel Xeon).", "r²SCAN+rVV10 single point of a reference in our DFT code, 2 runs (2 to 3 atoms): 3 s each on 8 vCPUs (AMD EPYC).", "G₀W₀ of the host in our DFT code (5 atoms): 35 s on 16 vCPUs (AMD EPYC).", "G₀W₀ of a doped supercell in our DFT code, 2 runs (50 atoms): 79 to 84 s each on 16 vCPUs (AMD EPYC)."]}